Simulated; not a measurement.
{"material": "amorphous B₀.₅La₀.₅O₀.₉₁N₀.₃₉ on GaN", "family": "amorphous insulators on GaN and silicon carbide", "design": {"channel": "GaN", "host": "B", "guest": "La", "share": 0.5, "nitrogen": 0.3}, "what": "one periodic stack of amorphous B₀.₅La₀.₅O₀.₉₁N₀.₃₉ and GaN(0001), with two interfaces", "formula": "Ga120La25B25H18N142O51", "method": "Quenched from the melt with the learned potential PET-MAD, and partly relaxed in r²SCAN with the channel's inner planes held. The barriers use this stack's line-up, HSE06 edges for the channel, and dielectric-dependent PBE0 edges for the vibrating glass. The channel is two mirrored halves, whose backs are capped with hydrogen and face each other across a gap.", "check_against_measurements": {"summary": "Barriers for holes were compared with 18 photoemission values from three groups, mostly of simple oxides on GaN. A change of insulator within one group's values was 0.63 eV off, against 1.03 eV for predicting no change, but among the metal oxides alone it was hardly better than predicting no change. Barriers for electrons failed the same check (1.6 eV off, no better than no change), and oxynitrides, the interface's own dipole and the other properties are unchecked.", "properties": {"barrier for holes": {"bar": "missed, with an error in a change of 0.63 eV, where 0.5 was allowed and predicting no change gives 1.03", "least_change_taken_as_resolved": "0.65 eV"}}, "failed": {"barrier for electrons": "an error in a change of 1.63 eV, against a bar of 0.50 and 1.60 for predicting no change"}}, "known_limit": "Against 12 measured cases on GaN and SiC, ten of this method's conduction edges were within about 0.8 eV, as often high as low. MgO's was about 3 eV too low, and that of an oxide of Al and Ti 1.5 eV too high. So a change in the barrier for electrons between insulators was no better than predicting none.", "caveats": ["By our own rule, a cell is partly crystallised if its cations' strongest Bragg peak is over half a perfect crystal's. Glassy ones have 0.15 to 0.4 of it, and some lie between.", "The hybrid's gaps of these glasses can miss those of real films by about 2 eV either way. Silica's is 9.9 eV against a measured 8.9 (Afanas'ev and Stesmans, 2000), and MgO's barriers on GaN are 2.3 eV for holes and 0.1 for electrons, against a measured 1.2 and 2.8 (Supardan and colleagues, 2019)."], "against_photoemission": "This very pair wasn't compared. In the check's La₂O₃ on GaN, the barrier for holes is 0.97 eV below one group's measured value. Nitrogen moves the valence edge, and this design may miss by another amount.", "quench_ps": 13.8, "partly_crystallised": false, "strongest_bragg_peak_of_the_cations": 0.178, "barriers_ev": {"electrons": 1.729, "holes": 0.285}, "r2scan_gap_at_one_k_point_ev": 1.485, "largest_force_left_ev_angstrom": 0.337, "structure_from_learned_potential": {"lattice_angstrom": [[9.567, 5.524, 0.0], [-9.567, 5.524, 0.0], [0.0, 0.0, 47.564]], "sites_fractional": [["Ga", 0.995, 0.4995, 0.5889], ["Ga", 0.1698, 0.8359, 0.5899], ["Ga", 0.9991, 0.9935, 0.5902], ["Ga", 0.1518, 0.3338, 0.5924], ["Ga", 0.3334, 0.6653, 0.5836], ["Ga", 0.3299, 0.1647, 0.5882], ["Ga", 0.4953, 0.4941, 0.5918], ["Ga", 0.6692, 0.8286, 0.593], ["Ga", 0.5061, 0.0054, 0.589], ["Ga", 0.6651, 0.3319, 0.5889], ["Ga", 0.8411, 0.6672, 0.5905], ["Ga", 0.8329, 0.1668, 0.5877], ["N", 0.1667, 0.6674, 0.5772], ["N", 0.337, 0.0002, 0.5759], ["N", 0.1623, 0.1697, 0.5773], ["N", 0.3289, 0.4957, 0.5774], ["N", 0.5028, 0.8331, 0.578], ["N", 0.4971, 0.3312, 0.5768], ["N", 0.6664, 0.6615, 0.5783], ["N", 0.8321, 0.9962, 0.5775], ["N", 0.6673, 0.1676, 0.574], ["N", 0.8293, 0.4985, 0.5757], ["N", 0.003, 0.8304, 0.5748], ["N", 0.9962, 0.3353, 0.5743], ["Ga", 0.165, 0.667, 0.5346], ["Ga", 0.3339, 0.0001, 0.535], ["Ga", 0.1652, 0.1672, 0.5358], ["Ga", 0.3326, 0.4969, 0.5352], ["Ga", 0.5027, 0.8352, 0.5351], ["Ga", 0.5, 0.3332, 0.5353], ["Ga", 0.667, 0.6659, 0.5365], ["Ga", 0.8335, 0.9993, 0.5358], ["Ga", 0.6673, 0.1675, 0.5341], ["Ga", 0.8324, 0.5, 0.535], ["Ga", 0.9999, 0.8328, 0.5347], ["Ga", 1.0, 0.3334, 0.5344], ["N", 0.0, 0.5, 0.5218], ["N", 0.1667, 0.8333, 0.5218], ["N", 0.0, 0.0, 0.5218], ["N", 0.1667, 0.3333, 0.5218], ["N", 0.3333, 0.6667, 0.5218], ["N", 0.3333, 0.1667, 0.5218], ["N", 0.5, 0.5, 0.5218], ["N", 0.6667, 0.8333, 0.5218], ["N", 0.5, 0.0, 0.5218], ["N", 0.6667, 0.3333, 0.5218], ["N", 0.8333, 0.6667, 0.5218], ["N", 0.8333, 0.1667, 0.5218], ["Ga", 0.0, 0.5, 0.4807], ["Ga", 0.1667, 0.8333, 0.4807], ["Ga", 0.0, 0.0, 0.4807], ["Ga", 0.1667, 0.3333, 0.4807], ["Ga", 0.3333, 0.6667, 0.4807], ["Ga", 0.3333, 0.1667, 0.4807], ["Ga", 0.5, 0.5, 0.4807], ["Ga", 0.6667, 0.8333, 0.4807], ["Ga", 0.5, 0.0, 0.4807], ["Ga", 0.6667, 0.3333, 0.4807], ["Ga", 0.8333, 0.6667, 0.4807], ["Ga", 0.8333, 0.1667, 0.4807], ["N", 0.1667, 0.6667, 0.4672], ["N", 0.3333, 1.0, 0.4672], ["N", 0.1667, 0.1667, 0.4672], ["N", 0.3333, 0.5, 0.4672], ["N", 0.5, 0.8333, 0.4672], ["N", 0.5, 0.3333, 0.4672], ["N", 0.6667, 0.6667, 0.4672], ["N", 0.8333, 1.0, 0.4672], ["N", 0.6667, 0.1667, 0.4672], ["N", 0.8333, 0.5, 0.4672], ["N", 0.0, 0.8333, 0.4672], ["N", 1.0, 0.3333, 0.4672], ["Ga", 0.1667, 0.6667, 0.4261], ["Ga", 0.3333, 1.0, 0.4261], ["Ga", 0.1667, 0.1667, 0.4261], ["Ga", 0.3333, 0.5, 0.4261], ["Ga", 0.5, 0.8333, 0.4261], ["Ga", 0.5, 0.3333, 0.4261], ["Ga", 0.6667, 0.6667, 0.4261], ["Ga", 0.8333, 1.0, 0.4261], ["Ga", 0.6667, 0.1667, 0.4261], ["Ga", 0.8333, 0.5, 0.4261], ["Ga", 0.0, 0.8333, 0.4261], ["Ga", 1.0, 0.3333, 0.4261], ["N", 0.0, 0.5, 0.4126], ["N", 0.1667, 0.8333, 0.4126], ["N", 0.0, 0.0, 0.4126], ["N", 0.1667, 0.3333, 0.4126], ["N", 0.3333, 0.6667, 0.4126], ["N", 0.3333, 0.1667, 0.4126], ["N", 0.5, 0.5, 0.4126], ["N", 0.6667, 0.8333, 0.4126], ["N", 0.5, 0.0, 0.4126], ["N", 0.6667, 0.3333, 0.4126], ["N", 0.8333, 0.6667, 0.4126], ["N", 0.8333, 0.1667, 0.4126], ["Ga", 0.0, 0.5, 0.3715], ["Ga", 0.1667, 0.8333, 0.3715], ["Ga", 0.0, 0.0, 0.3715], ["Ga", 0.1667, 0.3333, 0.3715], ["Ga", 0.3333, 0.6667, 0.3715], ["Ga", 0.3333, 0.1667, 0.3715], ["Ga", 0.5, 0.5, 0.3715], ["Ga", 0.6667, 0.8333, 0.3715], ["Ga", 0.5, 0.0, 0.3715], ["Ga", 0.6667, 0.3333, 0.3715], ["Ga", 0.8333, 0.6667, 0.3715], ["Ga", 0.8333, 0.1667, 0.3715], ["N", 0.1667, 0.6667, 0.358], ["N", 0.3333, 1.0, 0.358], ["N", 0.1667, 0.1667, 0.358], ["N", 0.3333, 0.5, 0.358], ["N", 0.5, 0.8333, 0.358], ["N", 0.5, 0.3333, 0.358], ["N", 0.6667, 0.6667, 0.358], ["N", 0.8333, 1.0, 0.358], ["N", 0.6667, 0.1667, 0.358], ["N", 0.8333, 0.5, 0.358], ["N", 0.0, 0.8333, 0.358], ["N", 1.0, 0.3333, 0.358], ["H", 0.3333, 1.0, 0.3366], ["H", 0.1667, 0.1667, 0.3366], ["H", 0.3333, 0.5, 0.3366], ["H", 0.5, 0.8333, 0.3366], ["H", 0.6667, 0.6667, 0.3366], ["H", 0.6667, 0.1667, 0.3366], ["H", 0.8333, 0.5, 0.3366], ["H", 0.0, 0.8333, 0.3366], ["H", 1.0, 0.3333, 0.3366], ["Ga", 0.9941, 0.4969, 0.0013], ["Ga", 0.1679, 0.8347, 0.0069], ["Ga", 0.9991, 0.9943, 0.9979], ["Ga", 0.1691, 0.3281, 0.0043], ["Ga", 0.3338, 0.6642, 0.001], ["Ga", 0.3313, 0.1687, 0.9992], ["Ga", 0.4972, 0.4961, 0.0001], ["Ga", 0.6579, 0.8273, 0.9974], ["Ga", 0.4995, 0.9945, 0.0001], ["Ga", 0.664, 0.3319, 0.9983], ["Ga", 0.8356, 0.667, 0.0016], ["Ga", 0.8323, 0.1677, 0.9995], ["N", 0.1643, 0.6639, 0.0125], ["N", 0.334, 0.0032, 0.0132], ["N", 0.1623, 0.1567, 0.0144], ["N", 0.3341, 0.5004, 0.0148], ["N", 0.4975, 0.8289, 0.0153], ["N", 0.4996, 0.3311, 0.0134], ["N", 0.6658, 0.6649, 0.0121], ["N", 0.8299, 0.9965, 0.0114], ["N", 0.6637, 0.1648, 0.0135], ["N", 0.8301, 0.4985, 0.0141], ["N", 0.0005, 0.8322, 0.0151], ["N", 0.002, 0.3341, 0.0141], ["Ga", 0.1667, 0.6648, 0.0554], ["Ga", 0.3358, 0.0028, 0.0551], ["Ga", 0.166, 0.1639, 0.055], ["Ga", 0.3345, 0.5008, 0.0554], ["Ga", 0.5008, 0.8333, 0.0551], ["Ga", 0.5007, 0.3332, 0.0543], ["Ga", 0.6659, 0.667, 0.054], ["Ga", 0.8324, 0.9994, 0.0534], ["Ga", 0.6666, 0.1668, 0.0543], ["Ga", 0.8319, 0.4992, 0.0549], ["Ga", 0.9988, 0.8339, 0.0558], ["Ga", 0.9995, 0.3326, 0.0551], ["N", 0.0, 0.5, 0.0681], ["N", 0.1667, 0.8333, 0.0681], ["N", 0.0, 0.0, 0.0681], ["N", 0.1667, 0.3333, 0.0681], ["N", 0.3333, 0.6667, 0.0681], ["N", 0.3333, 0.1667, 0.0681], ["N", 0.5, 0.5, 0.0681], ["N", 0.6667, 0.8333, 0.0681], ["N", 0.5, 0.0, 0.0681], ["N", 0.6667, 0.3333, 0.0681], ["N", 0.8333, 0.6667, 0.0681], ["N", 0.8333, 0.1667, 0.0681], ["Ga", 0.0, 0.5, 0.1092], ["Ga", 0.1667, 0.8333, 0.1092], ["Ga", 0.0, 0.0, 0.1092], ["Ga", 0.1667, 0.3333, 0.1092], ["Ga", 0.3333, 0.6667, 0.1092], ["Ga", 0.3333, 0.1667, 0.1092], ["Ga", 0.5, 0.5, 0.1092], ["Ga", 0.6667, 0.8333, 0.1092], ["Ga", 0.5, 0.0, 0.1092], ["Ga", 0.6667, 0.3333, 0.1092], ["Ga", 0.8333, 0.6667, 0.1092], ["Ga", 0.8333, 0.1667, 0.1092], ["N", 0.1667, 0.6667, 0.1227], ["N", 0.3333, 1.0, 0.1227], ["N", 0.1667, 0.1667, 0.1227], ["N", 0.3333, 0.5, 0.1227], ["N", 0.5, 0.8333, 0.1227], ["N", 0.5, 0.3333, 0.1227], ["N", 0.6667, 0.6667, 0.1227], ["N", 0.8333, 1.0, 0.1227], ["N", 0.6667, 0.1667, 0.1227], ["N", 0.8333, 0.5, 0.1227], ["N", 0.0, 0.8333, 0.1227], ["N", 1.0, 0.3333, 0.1227], ["Ga", 0.1667, 0.6667, 0.1638], ["Ga", 0.3333, 1.0, 0.1638], ["Ga", 0.1667, 0.1667, 0.1638], ["Ga", 0.3333, 0.5, 0.1638], ["Ga", 0.5, 0.8333, 0.1638], ["Ga", 0.5, 0.3333, 0.1638], ["Ga", 0.6667, 0.6667, 0.1638], ["Ga", 0.8333, 1.0, 0.1638], ["Ga", 0.6667, 0.1667, 0.1638], ["Ga", 0.8333, 0.5, 0.1638], ["Ga", 0.0, 0.8333, 0.1638], ["Ga", 1.0, 0.3333, 0.1638], ["N", 0.0, 0.5, 0.1773], ["N", 0.1667, 0.8333, 0.1773], ["N", 0.0, 0.0, 0.1773], ["N", 0.1667, 0.3333, 0.1773], ["N", 0.3333, 0.6667, 0.1773], ["N", 0.3333, 0.1667, 0.1773], ["N", 0.5, 0.5, 0.1773], ["N", 0.6667, 0.8333, 0.1773], ["N", 0.5, 0.0, 0.1773], ["N", 0.6667, 0.3333, 0.1773], ["N", 0.8333, 0.6667, 0.1773], ["N", 0.8333, 0.1667, 0.1773], ["Ga", 0.0, 0.5, 0.2184], ["Ga", 0.1667, 0.8333, 0.2184], ["Ga", 0.0, 0.0, 0.2184], ["Ga", 0.1667, 0.3333, 0.2184], ["Ga", 0.3333, 0.6667, 0.2184], ["Ga", 0.3333, 0.1667, 0.2184], ["Ga", 0.5, 0.5, 0.2184], ["Ga", 0.6667, 0.8333, 0.2184], ["Ga", 0.5, 0.0, 0.2184], ["Ga", 0.6667, 0.3333, 0.2184], ["Ga", 0.8333, 0.6667, 0.2184], ["Ga", 0.8333, 0.1667, 0.2184], ["N", 0.1667, 0.6667, 0.2319], ["N", 0.3333, 1.0, 0.2319], ["N", 0.1667, 0.1667, 0.2319], ["N", 0.3333, 0.5, 0.2319], ["N", 0.5, 0.8333, 0.2319], ["N", 0.5, 0.3333, 0.2319], ["N", 0.6667, 0.6667, 0.2319], ["N", 0.8333, 1.0, 0.2319], ["N", 0.6667, 0.1667, 0.2319], ["N", 0.8333, 0.5, 0.2319], ["N", 0.0, 0.8333, 0.2319], ["N", 1.0, 0.3333, 0.2319], ["H", 0.3333, 1.0, 0.2533], ["H", 0.1667, 0.1667, 0.2533], ["H", 0.3333, 0.5, 0.2533], ["H", 0.5, 0.8333, 0.2533], ["H", 0.6667, 0.6667, 0.2533], ["H", 0.6667, 0.1667, 0.2533], ["H", 0.8333, 0.5, 0.2533], ["H", 0.0, 0.8333, 0.2533], ["H", 1.0, 0.3333, 0.2533], ["N", 0.0242, 0.9525, 0.6281], ["O", 0.6572, 0.2954, 0.628], ["La", 0.2631, 0.9125, 0.7507], ["N", 0.9888, 0.8295, 0.7601], ["O", 0.006, 0.1972, 0.9082], ["O", 0.4878, 0.5975, 0.75], ["B", 0.0262, 0.9729, 0.6846], ["O", 0.0907, 0.5862, 0.7737], ["O", 0.2945, 0.1331, 0.7365], ["O", 0.9051, 0.1359, 0.7823], ["B", 0.8258, 0.3299, 0.9598], ["N", 0.0626, 0.3203, 0.8142], ["B", 0.7313, 0.8341, 0.7965], ["O", 0.1646, 0.0545, 0.6792], ["O", 0.6419, 0.089, 0.6791], ["B", 0.9633, 0.3411, 0.631], ["B", 0.6834, 0.1864, 0.6291], ["O", 0.2856, 0.1244, 0.627], ["B", 0.6246, 0.9168, 0.8907], ["La", 0.9118, 0.1843, 0.8651], ["La", 0.7404, 0.7441, 0.8664], ["La", 0.4002, 0.0132, 0.671], ["O", 0.0581, 0.102, 0.8571], ["O", 0.6502, 0.7959, 0.693], ["La", 0.968, 0.5282, 0.8161], ["N", 0.0972, 0.3434, 0.6311], ["O", 0.8833, 0.5319, 0.6709], ["N", 0.0202, 0.7748, 0.8127], ["La", 0.4462, 0.3795, 0.7206], ["B", 0.2472, 0.1731, 0.7587], ["O", 0.3113, 0.9999, 0.9028], ["La", 0.4201, 0.1607, 0.8174], ["N", 0.8843, 0.6716, 0.6302], ["N", 0.5169, 0.52, 0.8576], ["O", 0.4184, 0.9397, 0.7179], ["N", 0.7845, 0.8625, 0.822], ["La", 0.5015, 0.1243, 0.9337], ["O", 0.4551, 0.0528, 0.7808], ["B", 0.4444, 0.4565, 0.8349], ["B", 0.9125, 0.8202, 0.948], ["N", 0.0673, 0.435, 0.8605], ["O", 0.9521, 0.3078, 0.6892], ["N", 0.6985, 0.3357, 0.9583], ["B", 0.9255, 0.2329, 0.8027], ["O", 0.5695, 0.0477, 0.6264], ["La", 0.9879, 0.2253, 0.7296], ["O", 0.6736, 0.5458, 0.7061], ["N", 0.0341, 0.5776, 0.8969], ["N", 0.8476, 0.2124, 0.9601], ["B", 0.5197, 0.4237, 0.8793], ["B", 0.9991, 0.7949, 0.7856], ["O", 0.9555, 0.4677, 0.9616], ["B", 0.6832, 0.1521, 0.8276], ["La", 0.4611, 0.5997, 0.9235], ["La", 0.2699, 0.4906, 0.7803], ["La", 0.6552, 0.6181, 0.6592], ["O", 0.2489, 0.5565, 0.8254], ["B", 0.4774, 0.8208, 0.9595], ["N", 0.9794, 0.9571, 0.9592], ["B", 0.6535, 0.4357, 0.7851], ["O", 0.4901, 0.2527, 0.6868], ["N", 0.6821, 0.8154, 0.7701], ["B", 0.113, 0.5788, 0.745], ["La", 0.3625, 0.8852, 0.8715], ["O", 0.8774, 0.6373, 0.8714], ["B", 0.1243, 0.8339, 0.8346], ["La", 0.8215, 0.5465, 0.9244], ["La", 0.6391, 0.0418, 0.7666], ["La", 0.2072, 0.1357, 0.8956], ["B", 0.9044, 0.5562, 0.6426], ["N", 0.4667, 0.9448, 0.9619], ["O", 0.7642, 0.9573, 0.8863], ["O", 0.2063, 0.3208, 0.967], ["La", 0.097, 0.3881, 0.9359], ["O", 0.2027, 0.8823, 0.629], ["O", 0.6047, 0.4982, 0.9018], ["N", 0.969, 0.4819, 0.629], ["N", 0.5675, 0.0741, 0.8413], ["La", 0.4256, 0.7312, 0.7069], ["O", 0.7728, 0.2157, 0.7376], ["B", 0.5369, 0.7273, 0.7617], ["O", 0.3832, 0.3851, 0.8134], ["O", 0.3391, 0.4695, 0.6895], ["La", 0.1106, 0.5404, 0.6763], ["O", 0.2208, 0.2821, 0.7555], ["O", 0.7354, 0.4847, 0.8058], ["O", 0.1377, 0.4713, 0.7375], ["O", 0.6815, 0.8161, 0.6313], ["O", 0.5302, 0.7801, 0.885], ["O", 0.4612, 0.4599, 0.962], ["O", 0.4459, 0.778, 0.7627], ["O", 0.1094, 0.7215, 0.8541], ["La", 0.727, 0.3089, 0.6958], ["La", 0.0354, 0.0397, 0.8117], ["B", 0.1688, 0.9881, 0.6301], ["O", 0.8768, 0.6956, 0.9632], ["B", 0.1366, 0.4359, 0.835], ["N", 0.2327, 0.9691, 0.8392], ["O", 0.8608, 0.7906, 0.9203], ["O", 0.2403, 0.5487, 0.8989], ["O", 0.5887, 0.0086, 0.9013], ["N", 0.9307, 0.8321, 0.6733], ["B", 0.9477, 0.8151, 0.644], ["B", 0.3338, 0.3278, 0.9533], ["B", 0.1233, 0.5272, 0.8847], ["O", 0.3446, 0.2021, 0.9598], ["O", 0.3507, 0.6833, 0.9609], ["O", 0.9564, 0.0207, 0.703], ["O", 0.4438, 0.283, 0.8764], ["N", 0.8273, 0.2082, 0.6277], ["N", 0.6056, 0.8126, 0.958], ["B", 0.0027, 0.6451, 0.8753], ["O", 0.3122, 0.7493, 0.6705], ["N", 0.8046, 0.2395, 0.8142], ["La", 0.7798, 0.0059, 0.663], ["O", 0.232, 0.109, 0.7844], ["La", 0.8197, 0.0083, 0.937], ["La", 0.2606, 0.2944, 0.6556], ["La", 0.8094, 0.7652, 0.7228], ["O", 0.5655, 0.3741, 0.7662], ["O", 0.4677, 0.4655, 0.6301], ["O", 0.3097, 0.3434, 0.9236], ["O", 0.1338, 0.6754, 0.7254]]}, "structure_after_r2scan": {"lattice_angstrom": [[9.567, 5.524, 0.0], [-9.567, 5.524, 0.0], [0.0, 0.0, 47.564]], "sites_fractional": [["Ga", 0.9936, 0.4982, 0.5891], ["Ga", 0.1699, 0.8375, 0.5902], ["Ga", 0.9992, 0.9945, 0.5901], ["Ga", 0.1534, 0.3355, 0.5924], ["Ga", 0.3336, 0.6652, 0.5835], ["Ga", 0.3302, 0.1647, 0.5885], ["Ga", 0.4965, 0.4937, 0.591], ["Ga", 0.6694, 0.83, 0.5923], ["Ga", 0.5076, 0.0059, 0.5897], ["Ga", 0.6654, 0.3266, 0.5917], ["Ga", 0.8397, 0.6663, 0.591], ["Ga", 0.8321, 0.168, 0.5889], ["N", 0.1663, 0.6681, 0.5774], ["N", 0.3374, 0.0004, 0.5761], ["N", 0.163, 0.1701, 0.5772], ["N", 0.3297, 0.496, 0.5768], ["N", 0.5027, 0.8329, 0.5775], ["N", 0.4995, 0.3296, 0.5772], ["N", 0.6666, 0.6624, 0.5779], ["N", 0.8328, 0.998, 0.5774], ["N", 0.6681, 0.1675, 0.5744], ["N", 0.8269, 0.4964, 0.5763], ["N", 0.0028, 0.8304, 0.575], ["N", 0.9966, 0.3355, 0.5744], ["Ga", 0.1647, 0.667, 0.5349], ["Ga", 0.3341, 0.0002, 0.5353], ["Ga", 0.1654, 0.1673, 0.536], ["Ga", 0.3325, 0.4969, 0.5352], ["Ga", 0.5028, 0.8354, 0.5352], ["Ga", 0.5009, 0.3327, 0.5359], ["Ga", 0.6673, 0.6661, 0.5364], ["Ga", 0.8336, 1.0, 0.536], ["Ga", 0.6675, 0.168, 0.5347], ["Ga", 0.8313, 0.4992, 0.5356], ["Ga", 0.9999, 0.8327, 0.535], ["Ga", 0.9997, 0.3332, 0.5347], ["N", 0.0, 0.5, 0.5218], ["N", 0.1667, 0.8333, 0.5218], ["N", 0.0, 0.0, 0.5218], ["N", 0.1667, 0.3333, 0.5218], ["N", 0.3333, 0.6667, 0.5218], ["N", 0.3333, 0.1667, 0.5218], ["N", 0.5, 0.5, 0.5218], ["N", 0.6667, 0.8333, 0.5218], ["N", 0.5, 0.0, 0.5218], ["N", 0.6667, 0.3333, 0.5218], ["N", 0.8333, 0.6667, 0.5218], ["N", 0.8333, 0.1667, 0.5218], ["Ga", 0.0, 0.5, 0.4807], ["Ga", 0.1667, 0.8333, 0.4807], ["Ga", 0.0, 0.0, 0.4807], ["Ga", 0.1667, 0.3333, 0.4807], ["Ga", 0.3333, 0.6667, 0.4807], ["Ga", 0.3333, 0.1667, 0.4807], ["Ga", 0.5, 0.5, 0.4807], ["Ga", 0.6667, 0.8333, 0.4807], ["Ga", 0.5, 0.0, 0.4807], ["Ga", 0.6667, 0.3333, 0.4807], ["Ga", 0.8333, 0.6667, 0.4807], ["Ga", 0.8333, 0.1667, 0.4807], ["N", 0.1667, 0.6667, 0.4672], ["N", 0.3333, 1.0, 0.4672], ["N", 0.1667, 0.1667, 0.4672], ["N", 0.3333, 0.5, 0.4672], ["N", 0.5, 0.8333, 0.4672], ["N", 0.5, 0.3333, 0.4672], ["N", 0.6667, 0.6667, 0.4672], ["N", 0.8333, 1.0, 0.4672], ["N", 0.6667, 0.1667, 0.4672], ["N", 0.8333, 0.5, 0.4672], ["N", 0.0, 0.8333, 0.4672], ["N", 1.0, 0.3333, 0.4672], ["Ga", 0.1667, 0.6667, 0.4261], ["Ga", 0.3333, 1.0, 0.4261], ["Ga", 0.1667, 0.1667, 0.4261], ["Ga", 0.3333, 0.5, 0.4261], ["Ga", 0.5, 0.8333, 0.4261], ["Ga", 0.5, 0.3333, 0.4261], ["Ga", 0.6667, 0.6667, 0.4261], ["Ga", 0.8333, 1.0, 0.4261], ["Ga", 0.6667, 0.1667, 0.4261], ["Ga", 0.8333, 0.5, 0.4261], ["Ga", 0.0, 0.8333, 0.4261], ["Ga", 1.0, 0.3333, 0.4261], ["N", 0.0, 0.5, 0.4126], ["N", 0.1667, 0.8333, 0.4126], ["N", 0.0, 0.0, 0.4126], ["N", 0.1667, 0.3333, 0.4126], ["N", 0.3333, 0.6667, 0.4126], ["N", 0.3333, 0.1667, 0.4126], ["N", 0.5, 0.5, 0.4126], ["N", 0.6667, 0.8333, 0.4126], ["N", 0.5, 0.0, 0.4126], ["N", 0.6667, 0.3333, 0.4126], ["N", 0.8333, 0.6667, 0.4126], ["N", 0.8333, 0.1667, 0.4126], ["Ga", 0.0, 0.5, 0.3715], ["Ga", 0.1667, 0.8333, 0.3715], ["Ga", 0.0, 0.0, 0.3715], ["Ga", 0.1667, 0.3333, 0.3715], ["Ga", 0.3333, 0.6667, 0.3715], ["Ga", 0.3333, 0.1667, 0.3715], ["Ga", 0.5, 0.5, 0.3715], ["Ga", 0.6667, 0.8333, 0.3715], ["Ga", 0.5, 0.0, 0.3715], ["Ga", 0.6667, 0.3333, 0.3715], ["Ga", 0.8333, 0.6667, 0.3715], ["Ga", 0.8333, 0.1667, 0.3715], ["N", 0.1667, 0.6667, 0.358], ["N", 0.3333, 1.0, 0.358], ["N", 0.1667, 0.1667, 0.358], ["N", 0.3333, 0.5, 0.358], ["N", 0.5, 0.8333, 0.358], ["N", 0.5, 0.3333, 0.358], ["N", 0.6667, 0.6667, 0.358], ["N", 0.8333, 1.0, 0.358], ["N", 0.6667, 0.1667, 0.358], ["N", 0.8333, 0.5, 0.358], ["N", 0.0, 0.8333, 0.358], ["N", 1.0, 0.3333, 0.358], ["H", 0.3333, 1.0, 0.3366], ["H", 0.1667, 0.1667, 0.3366], ["H", 0.3333, 0.5, 0.3366], ["H", 0.5, 0.8333, 0.3366], ["H", 0.6667, 0.6667, 0.3366], ["H", 0.6667, 0.1667, 0.3366], ["H", 0.8333, 0.5, 0.3366], ["H", 0.0, 0.8333, 0.3366], ["H", 1.0, 0.3333, 0.3366], ["Ga", 0.9963, 0.4982, 0.0007], ["Ga", 0.1691, 0.836, 0.006], ["Ga", 0.9987, 0.9945, 0.9979], ["Ga", 0.1698, 0.3294, 0.0037], ["Ga", 0.3352, 0.665, 0.9997], ["Ga", 0.3321, 0.1713, 0.9995], ["Ga", 0.4982, 0.4982, 0.9992], ["Ga", 0.6585, 0.8279, 0.9966], ["Ga", 0.5002, 0.9945, 0.9995], ["Ga", 0.6661, 0.3346, 0.9978], ["Ga", 0.8367, 0.6674, 0.0008], ["Ga", 0.8326, 0.1689, 0.9992], ["N", 0.1662, 0.6653, 0.0122], ["N", 0.3352, 0.0047, 0.013], ["N", 0.1626, 0.158, 0.0145], ["N", 0.3351, 0.5018, 0.0145], ["N", 0.4977, 0.8291, 0.0149], ["N", 0.5018, 0.3342, 0.0133], ["N", 0.6672, 0.666, 0.0119], ["N", 0.8299, 0.9979, 0.0115], ["N", 0.664, 0.1662, 0.0133], ["N", 0.8325, 0.4998, 0.0139], ["N", 0.0015, 0.8321, 0.0149], ["N", 0.0032, 0.3354, 0.014], ["Ga", 0.1669, 0.6649, 0.0549], ["Ga", 0.3358, 0.0029, 0.0548], ["Ga", 0.1658, 0.1642, 0.0549], ["Ga", 0.3346, 0.5011, 0.0549], ["Ga", 0.5007, 0.8332, 0.0547], ["Ga", 0.5012, 0.3339, 0.0541], ["Ga", 0.666, 0.6671, 0.0536], ["Ga", 0.8321, 0.9995, 0.0531], ["Ga", 0.6664, 0.167, 0.0539], ["Ga", 0.8322, 0.4994, 0.0546], ["Ga", 0.9988, 0.8338, 0.0555], ["Ga", 0.9997, 0.3329, 0.0548], ["N", 0.0, 0.5, 0.0681], ["N", 0.1667, 0.8333, 0.0681], ["N", 0.0, 0.0, 0.0681], ["N", 0.1667, 0.3333, 0.0681], ["N", 0.3333, 0.6667, 0.0681], ["N", 0.3333, 0.1667, 0.0681], ["N", 0.5, 0.5, 0.0681], ["N", 0.6667, 0.8333, 0.0681], ["N", 0.5, 0.0, 0.0681], ["N", 0.6667, 0.3333, 0.0681], ["N", 0.8333, 0.6667, 0.0681], ["N", 0.8333, 0.1667, 0.0681], ["Ga", 0.0, 0.5, 0.1092], ["Ga", 0.1667, 0.8333, 0.1092], ["Ga", 0.0, 0.0, 0.1092], ["Ga", 0.1667, 0.3333, 0.1092], ["Ga", 0.3333, 0.6667, 0.1092], ["Ga", 0.3333, 0.1667, 0.1092], ["Ga", 0.5, 0.5, 0.1092], ["Ga", 0.6667, 0.8333, 0.1092], ["Ga", 0.5, 0.0, 0.1092], ["Ga", 0.6667, 0.3333, 0.1092], ["Ga", 0.8333, 0.6667, 0.1092], ["Ga", 0.8333, 0.1667, 0.1092], ["N", 0.1667, 0.6667, 0.1227], ["N", 0.3333, 1.0, 0.1227], ["N", 0.1667, 0.1667, 0.1227], ["N", 0.3333, 0.5, 0.1227], ["N", 0.5, 0.8333, 0.1227], ["N", 0.5, 0.3333, 0.1227], ["N", 0.6667, 0.6667, 0.1227], ["N", 0.8333, 1.0, 0.1227], ["N", 0.6667, 0.1667, 0.1227], ["N", 0.8333, 0.5, 0.1227], ["N", 0.0, 0.8333, 0.1227], ["N", 1.0, 0.3333, 0.1227], ["Ga", 0.1667, 0.6667, 0.1638], ["Ga", 0.3333, 1.0, 0.1638], ["Ga", 0.1667, 0.1667, 0.1638], ["Ga", 0.3333, 0.5, 0.1638], ["Ga", 0.5, 0.8333, 0.1638], ["Ga", 0.5, 0.3333, 0.1638], ["Ga", 0.6667, 0.6667, 0.1638], ["Ga", 0.8333, 1.0, 0.1638], ["Ga", 0.6667, 0.1667, 0.1638], ["Ga", 0.8333, 0.5, 0.1638], ["Ga", 0.0, 0.8333, 0.1638], ["Ga", 1.0, 0.3333, 0.1638], ["N", 0.0, 0.5, 0.1773], ["N", 0.1667, 0.8333, 0.1773], ["N", 0.0, 0.0, 0.1773], ["N", 0.1667, 0.3333, 0.1773], ["N", 0.3333, 0.6667, 0.1773], ["N", 0.3333, 0.1667, 0.1773], ["N", 0.5, 0.5, 0.1773], ["N", 0.6667, 0.8333, 0.1773], ["N", 0.5, 0.0, 0.1773], ["N", 0.6667, 0.3333, 0.1773], ["N", 0.8333, 0.6667, 0.1773], ["N", 0.8333, 0.1667, 0.1773], ["Ga", 0.0, 0.5, 0.2184], ["Ga", 0.1667, 0.8333, 0.2184], ["Ga", 0.0, 0.0, 0.2184], ["Ga", 0.1667, 0.3333, 0.2184], ["Ga", 0.3333, 0.6667, 0.2184], ["Ga", 0.3333, 0.1667, 0.2184], ["Ga", 0.5, 0.5, 0.2184], ["Ga", 0.6667, 0.8333, 0.2184], ["Ga", 0.5, 0.0, 0.2184], ["Ga", 0.6667, 0.3333, 0.2184], ["Ga", 0.8333, 0.6667, 0.2184], ["Ga", 0.8333, 0.1667, 0.2184], ["N", 0.1667, 0.6667, 0.2319], ["N", 0.3333, 1.0, 0.2319], ["N", 0.1667, 0.1667, 0.2319], ["N", 0.3333, 0.5, 0.2319], ["N", 0.5, 0.8333, 0.2319], ["N", 0.5, 0.3333, 0.2319], ["N", 0.6667, 0.6667, 0.2319], ["N", 0.8333, 1.0, 0.2319], ["N", 0.6667, 0.1667, 0.2319], ["N", 0.8333, 0.5, 0.2319], ["N", 0.0, 0.8333, 0.2319], ["N", 1.0, 0.3333, 0.2319], ["H", 0.3333, 1.0, 0.2533], ["H", 0.1667, 0.1667, 0.2533], ["H", 0.3333, 0.5, 0.2533], ["H", 0.5, 0.8333, 0.2533], ["H", 0.6667, 0.6667, 0.2533], ["H", 0.6667, 0.1667, 0.2533], ["H", 0.8333, 0.5, 0.2533], ["H", 0.0, 0.8333, 0.2533], ["H", 1.0, 0.3333, 0.2533], ["N", 0.0195, 0.9562, 0.6283], ["O", 0.6554, 0.2894, 0.6302], ["La", 0.262, 0.9291, 0.75], ["N", 0.9943, 0.8499, 0.7609], ["O", 0.9956, 0.1992, 0.9063], ["O", 0.5237, 0.6114, 0.7493], ["B", 0.0331, 0.9801, 0.6838], ["O", 0.103, 0.5938, 0.7705], ["O", 0.2937, 0.1446, 0.7341], ["O", 0.9035, 0.1556, 0.7777], ["B", 0.8303, 0.334, 0.9596], ["N", 0.0633, 0.3082, 0.8135], ["B", 0.7384, 0.8659, 0.7922], ["O", 0.1721, 0.0449, 0.6772], ["O", 0.6676, 0.139, 0.6681], ["B", 0.9643, 0.3404, 0.6316], ["B", 0.6797, 0.1742, 0.6374], ["O", 0.2826, 0.1277, 0.627], ["B", 0.6111, 0.9267, 0.8936], ["La", 0.8807, 0.1736, 0.8653], ["La", 0.8063, 0.7945, 0.862], ["La", 0.4072, 0.0255, 0.6693], ["O", 0.0021, 0.0533, 0.8579], ["O", 0.6542, 0.8142, 0.6934], ["La", 0.9917, 0.5525, 0.8145], ["N", 0.1055, 0.3535, 0.6309], ["O", 0.9217, 0.5652, 0.6717], ["N", 0.0249, 0.7958, 0.8138], ["La", 0.4663, 0.3922, 0.7216], ["B", 0.2502, 0.1902, 0.7562], ["O", 0.3235, 0.0364, 0.9012], ["La", 0.4272, 0.1868, 0.8148], ["N", 0.8796, 0.6744, 0.6307], ["N", 0.5662, 0.5632, 0.8575], ["O", 0.4577, 0.9655, 0.7214], ["N", 0.7862, 0.8895, 0.818], ["La", 0.5014, 0.1347, 0.9353], ["O", 0.4411, 0.0415, 0.7813], ["B", 0.4982, 0.5105, 0.8334], ["B", 0.9132, 0.8196, 0.9477], ["N", 0.0671, 0.4201, 0.8605], ["O", 0.9789, 0.3368, 0.687], ["N", 0.7052, 0.3432, 0.958], ["B", 0.9288, 0.246, 0.7996], ["O", 0.561, 0.0368, 0.6267], ["La", 0.9966, 0.2491, 0.7279], ["O", 0.6925, 0.5532, 0.7059], ["N", 0.0563, 0.5866, 0.8943], ["N", 0.8498, 0.2153, 0.9602], ["B", 0.5369, 0.4398, 0.8753], ["B", 0.9998, 0.8127, 0.7866], ["O", 0.9617, 0.471, 0.9609], ["B", 0.6971, 0.1925, 0.8242], ["La", 0.4716, 0.6019, 0.9206], ["La", 0.2841, 0.5079, 0.7797], ["La", 0.6327, 0.6236, 0.6604], ["O", 0.2193, 0.5542, 0.8225], ["B", 0.4781, 0.8204, 0.9586], ["N", 0.9764, 0.9543, 0.9596], ["B", 0.68, 0.4462, 0.7799], ["O", 0.4967, 0.2651, 0.6867], ["N", 0.6924, 0.8496, 0.7654], ["B", 0.1388, 0.6009, 0.7423], ["La", 0.3826, 0.9298, 0.8694], ["O", 0.8998, 0.6495, 0.8708], ["B", 0.134, 0.863, 0.8349], ["La", 0.8332, 0.5531, 0.9219], ["La", 0.6304, 0.0581, 0.7601], ["La", 0.2135, 0.1562, 0.8884], ["B", 0.9144, 0.5695, 0.6429], ["N", 0.468, 0.9452, 0.9613], ["O", 0.7375, 0.9321, 0.8884], ["O", 0.2071, 0.3213, 0.9665], ["La", 0.1022, 0.3899, 0.9345], ["O", 0.1983, 0.885, 0.6293], ["O", 0.6061, 0.4703, 0.9007], ["N", 0.9668, 0.4838, 0.629], ["N", 0.5851, 0.1186, 0.8395], ["La", 0.4273, 0.7408, 0.7093], ["O", 0.7793, 0.2362, 0.7315], ["B", 0.5507, 0.7356, 0.7611], ["O", 0.438, 0.4509, 0.8106], ["O", 0.3916, 0.4965, 0.686], ["La", 0.1321, 0.5592, 0.6716], ["O", 0.229, 0.3016, 0.7522], ["O", 0.7779, 0.5354, 0.7948], ["O", 0.1745, 0.5029, 0.7331], ["O", 0.6846, 0.8199, 0.6306], ["O", 0.489, 0.8043, 0.8916], ["O", 0.462, 0.4651, 0.9612], ["O", 0.4395, 0.7573, 0.7646], ["O", 0.1334, 0.7539, 0.8537], ["La", 0.7464, 0.3473, 0.6928], ["La", 0.0373, 0.0623, 0.8095], ["B", 0.1645, 0.9915, 0.6313], ["O", 0.8742, 0.6926, 0.9624], ["B", 0.1258, 0.4239, 0.834], ["N", 0.2335, 0.0036, 0.839], ["O", 0.871, 0.7931, 0.9194], ["O", 0.2474, 0.5316, 0.897], ["O", 0.617, 0.0515, 0.8998], ["N", 0.9264, 0.8419, 0.6733], ["B", 0.9403, 0.8174, 0.6442], ["B", 0.3354, 0.3301, 0.9528], ["B", 0.1342, 0.5222, 0.8829], ["O", 0.3492, 0.2073, 0.9608], ["O", 0.3516, 0.6826, 0.9599], ["O", 0.9769, 0.0463, 0.7008], ["O", 0.4378, 0.3092, 0.866], ["N", 0.8326, 0.2064, 0.6281], ["N", 0.6069, 0.8129, 0.9574], ["B", 0.0283, 0.6627, 0.8742], ["O", 0.3366, 0.7778, 0.671], ["N", 0.8201, 0.2737, 0.8109], ["La", 0.797, 0.0077, 0.6616], ["O", 0.2399, 0.1342, 0.7824], ["La", 0.8245, 0.0131, 0.9366], ["La", 0.2703, 0.3015, 0.6564], ["La", 0.8113, 0.7763, 0.724], ["O", 0.5782, 0.3501, 0.7668], ["O", 0.4647, 0.4654, 0.6289], ["O", 0.3125, 0.3416, 0.923], ["O", 0.1615, 0.7048, 0.7242]]}, "definitions": "The barrier for holes is the channel's valence edge less the insulator's, and that for electrons is the insulator's conduction edge less the channel's. By our own rule, the glass's valence edge passes over one filled level for every 20 anions, which in oxides usually puts it 0.2 to 0.7 eV under the highest, and with nitrogen can put it further. Its conduction edge passes over up to as many empty levels that are spread over fewer than ten atoms.", "run_times": ["r²SCAN and HSE06 on the channel's crystal (4 atoms): 11 s on 16 vCPUs (Intel Xeon).", "melt, quench and vibrations of the glass with PET-MAD, 6 runs (106 atoms): 2,447 to 2,637 s each on 4 vCPUs (AMD EPYC).", "r²SCAN relaxation of the glass in the DFT code, 6 runs (106 atoms): 281 to 1,489 s each on 16 vCPUs (AMD EPYC, Intel Xeon).", "levels of the glass in the DFT code, once with HSE06 and twice with dielectric-dependent PBE0, 6 runs (106 atoms): 204 to 820 s each on 16 vCPUs (AMD EPYC, Intel Xeon).", "melt and quench of the insulator on the channel with PET-MAD, 10 runs (291 atoms): 855 to 1,903 s each on 16 vCPUs (AMD EPYC, Intel Xeon).", "r²SCAN relaxation of the stack in the DFT code, 10 runs (381 atoms): 616 to 1,017 s each on 16 vCPUs (AMD EPYC, Intel Xeon)."]}